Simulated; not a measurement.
{"formula": "KCeMnTe3", "space_group": "Cmcm", "property": "magnetic ordering temperature, exchange couplings and magnons", "method": {"name": "r²SCAN+rVV10 fit to collinear orders' energies, with a classical Monte Carlo", "program": "The DFT code and UppASD 6.0.2", "known_error": "On insulators in our tests, it came within a quarter of the measured ordering temperature for 8 of 17, and was mostly too high."}, "notes": ["These values belong to the calculated collinear order, which may well not be the real one, and another order would have others.", "The couplings are from the energies of collinear orders, with the relaxed crystal held. 14 runs were made, in cells of up to 24 atoms. The k-meshes have 24 to 81 points.", "The Curie–Weiss temperature is much rougher than an ordering temperature, and can have the wrong sign where couplings compete.", "For Cr, Mn, Fe and Ni, r²SCAN's couplings are about 1.2 to 2.2 times too strong (judging by Alaei et al., arXiv:2504.15764). Classical spins order too low, which partly hides that in the temperature.", "The remaining notes are on the crystal's structure and ground state.", "r²SCAN leaves the 4f electron of trivalent Ce at the Fermi level, which can make an insulator a metal. A partly filled 4f shell has several states in r²SCAN, and a calculation can end in one that is up to 0.1 eV per atom above the lowest.", "r²SCAN+rVV10 can choose the wrong magnetic order, or give one to a crystal that really has none."], "caution": "Some of these results are doubtful; see the notes after them.", "structure": {"cell": {"a": 4.538, "b": 15.238, "c": 12.098}, "sites": [["K", "4c", 0, 0.2508, 0.25], ["Ce", "4a", 0, 0, 0], ["Mn", "4c", 0, 0.5354, 0.25], ["Te", "4c", 0, 0.9297, 0.25], ["Te", "8f", 0, 0.3632, 0.5673]], "relaxed_in": "r²SCAN+rVV10", "starting_structure": "a calculated one from the Open Quantum Materials Database"}, "values": {"neel_temperature_K": null}, "ground_state": {"method": "r²SCAN+rVV10", "program": "dft", "energy_above_hull_meV_per_atom": 11, "magnetic_order": "antiferromagnetic"}, "notes_on_the_results": {"notes": ["Those differ slightly, which adds to the error of any difference between the runs, and can by itself fail a check.", "Because of the f moments of Ce, none of the figures below is given as a value.", "They are fitted to E = −Σ J e·e over pairs of unit vectors, so a positive J favours parallel spins. There are 8 couplings, out to 7.7 Å, which take in those of longer bonds. Of the couplings, 4 are too small to tell from none, and taken as none. The fit has no separate term for one bond within that reach, at 7.47 Å, so its coupling is either missing or taken in by others. The fit misses the energies by 0.26 meV per spin, where those energies span 28 meV per spin. The spins are Ce 1.0 and Mn 5.0 μB, by the orders' net moments. Spin–orbit coupling is left out, and the functional describes the f moments of Ce badly, so what follows may be far from the truth.", "The chief couplings in meV, each with the first atom's number of such neighbours and how their spins lie: Ce–Mn +3.4 (4 at 3.82 Å, half opposed); Mn–Mn −12.6 (2 at 4.54 Å, opposed), −3.5 (2 at 6.14 Å, parallel), −3.8 (4 at 7.64 Å, opposed).", "All of one atom's couplings add up to: Ce 0.00, Mn +33.6 meV. In such a sum each counts as positive where it favours this order. In the model, parallel spins lie 13 meV per spin above this order, with the structure held.", "Cooled in UppASD, the model ends in a spiral or canted state, 0.58 meV per spin below this order. That gain is 6.4% of the cooled state's energy. In that state the Ce–Mn pairs at 3.82 Å that are opposed in this order have a mean cosine of +0.17, and the Ce–Mn pairs at 3.82 Å that are parallel in this order have a mean cosine of +0.17.", "In a classical Monte Carlo (UppASD) the cooled state orders at 51 K, against 130 K in mean field. That state isn't the collinear order that was calculated. In one direction its order has next to no stiffness, since its layers or chains are hardly coupled or since couplings cancel, and a lone layer or chain of such spins never quite orders. So the Monte Carlo's figure is only an estimate: the temperature at which the order spreads across the finite sample that was simulated, or across one of its layers. Whether and where the real crystal orders would depend on its anisotropy and on quantum fluctuations, which are left out. The Curie–Weiss temperature is −157 K for these classical spins.", "With the same couplings, quantum spins that all had one S would have mean-field and Curie–Weiss temperatures (S + 1)/S times as large as these classical ones. But the model's moments differ in size, and if the real spins do too, no such factor holds.", "The remaining notes are on the crystal's structure and ground state.", "Beside the open 4f shell of trivalent Ce, the gap in r²SCAN+rVV10 usually opens at the 4f levels, and one of this size was typically a third of HSE06's in our tests."]}, "run_times": {"this_property": ["r²SCAN+rVV10 single point, 11 runs (spin-polarised): from 52 s (12 atoms, 81 k-points) to 10 min (24 atoms, 24 k-points) on 16 vCPUs, summing to 34 min.", "r²SCAN+rVV10 single point, 3 runs (24 atoms, 24 k-points, spin-polarised): 18 to 54 s each on 16 vCPUs, summing to 99 s.", "UppASD, classical Heisenberg Monte Carlo temperature scan with the model's ground state (8 spins and 32 couplings per cell, supercells of some thousands of spins): 65 s on 16 vCPUs (Intel Xeon).", "Together these used 9.8 vCPU-hours."]}}